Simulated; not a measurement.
{"formula": "Cs3Sb", "space_group": "P6_3/mmc", "property": "spin–orbit splittings at the band edges", "method": {"name": "r²SCAN with spin–orbit coupling", "program": "dft", "known_error": "In our tests on 11 semiconductors with no atom heavier than tellurium, r²SCAN's split-off energies were typically 5% under the measured ones (in Carrier and Wei, arXiv:cond-mat/0403409), while its gaps are usually too narrow, and its spin splittings have had only one test against measurement (Sakano et al., arXiv:1205.3005)."}, "notes": ["The bands, and so the gap, were made self-consistent with spin–orbit coupling, with no atom moved.", "The crystal has an inversion, which with time reversal keeps every level twofold, so no band's spins are split."], "caution": "The crystal's structure or ground state is in some doubt; see the notes after the results.", "structure": {"cell": {"a": 6.547, "c": 11.599}, "sites": [["Cs", "2b", 0, 0, 0.25], ["Cs", "4f", "1/3", "2/3", 0.5843], ["Sb", "2c", "1/3", "2/3", 0.25]], "relaxed_in": "r²SCAN+rVV10", "starting_structure": "a calculated one from the Open Quantum Materials Database"}, "values": {"r²SCAN_gap_without_the_coupling_eV": 0.36, "r²SCAN_gap_with_the_coupling_eV": 0.34, "valence_top_at": "H", "conduction_bottom_at": "Γ", "valence_spin_splitting_meV": 0, "valence_spin_splitting_coefficient_α_eV_Å": 0, "conduction_spin_splitting_meV": 0, "conduction_spin_splitting_coefficient_α_eV_Å": 0}, "measured": ["Measured on Cs3Sb (alloy, Fd-3m): band gap 1.6 eV (300 K).", "Measured on Cs3Sb (cubic): band gap 1.6 eV."], "ground_state": {"method": "r²SCAN+rVV10", "program": "dft", "energy_above_hull_meV_per_atom": 29, "magnetic_order": "none"}, "notes_on_the_results": {"notes": ["Without the coupling, neither edge is a threefold level that lies clear of the other bands, so no split-off energy is given.", "The remaining notes are on the crystal's structure and ground state.", "The crystal lies 29 meV per atom above another structure of this formula, one from our own calculations in space group Pmmn.", "Another structure of this formula, one from the Materials Project in space group Fm-3m, lies 23 meV per atom below the crystal.", "In r²SCAN+rVV10, a gap as narrow as this crystal's is often half the real one, or less."]}, "run_times": {"this_property": ["r²SCAN single point, 2 runs (8 atoms): 10 s (32 k-points) and 21 s (144 k-points) on 4 vCPUs (Intel Xeon).", "r²SCAN single point with band energies, 2 runs (8 atoms, 75 k-points): 19 s (bands at 8 k-points) and 30 s (bands at 48 k-points) on 4 vCPUs (Intel Xeon).", "r²SCAN+SOC single point with band energies (8 atoms, 48 k-points, with a search for the band edges over many further k-points): 10 s on 16 vCPUs (Intel Xeon).", "Together these used 8.0 vCPU-minutes."]}}